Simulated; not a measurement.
{"formula": "CoGeS", "space_group": "P2_1/c", "property": "band gap", "method": {"name": "HSE06, without phonons or spin–orbit coupling, but for the values that name the coupling", "program": "dft", "known_error": "In our tests on eight compounds of Cr, Fe, Co or Ni without moments, HSE06's gap was always wider than the measured one, by 0.5 to 2.3 eV, about as much as it lay above plain r²SCAN's."}, "notes": ["If this gap lies between the filled and the empty d levels of Co, HSE06 may overstate it, since in pyrite it sets such levels over 1 eV farther apart than GW does (Zhang and Jiang, 2021, Front. Chem. 9, 747972).", "HSE06's band edges were sought on its k-mesh, at points where the ground state's bands lie at or near their edges, and where its own levels pointed to a narrower gap. So a place that symmetry doesn't fix is usually taken from those bands, and is only rough.", "Coordinates of k are in the reciprocal axes of the conventional cell."], "caution": "The crystal's structure or ground state is in some doubt; see the notes after the results.", "values": {"band_gap_eV": 0.43, "gap_type": "indirect", "valence_top_at": "zone-boundary point k = (0.5, 0.5, −0.5)", "conduction_bottom_at": "near k = (0.13, 0.13, 0.13)", "least_direct_gap_eV": 0.77, "least_direct_gap_at": "zone-boundary point k = (0.5, 0, 0)", "band_gap_with_spin_orbit_eV": 0.42}, "structure": {"cell": {"a": 5.699, "b": 5.673, "c": 5.723, "beta": 112.07}, "sites": [["Co", "4e", 0.2082, 0.0106, 0.1983], ["Ge", "4e", 0.3555, 0.6344, 0.1257], ["S", "4e", 0.1534, 0.1296, 0.8191]], "relaxed_in": "r²SCAN", "starting_structure": "a calculated one from the Alexandria database"}, "ground_state": {"method": "r²SCAN", "program": "dft", "energy_above_hull_meV_per_atom": 22, "band_gap_eV": 0.22, "magnetic_order": "none"}, "notes_on_the_results": {"notes": ["The gap with spin–orbit coupling is HSE06's, less the 0.01 eV that the coupling takes from the gap in r²SCAN on this structure.", "The remaining notes are on the crystal's structure and ground state.", "Learned potentials relaxed some other structures of this formula and put them higher, and DFT didn't calculate them, so one may still be lower."]}, "run_times": {"this_property": ["HSE06 single point with band energies, 2 runs (12 atoms, 96 k-points): 35 s (bands at 8 k-points) and 41 s (bands at 5 k-points) on 16 vCPUs (AMD EPYC).", "HSE06 single point (12 atoms, 96 k-points): 74 s on 16 vCPUs (AMD EPYC).", "r²SCAN+SOC single point with band energies (12 atoms, 96 k-points, with a search for the band edges over many further k-points): 21 s on 16 vCPUs (AMD EPYC).", "Together these used 46 vCPU-minutes.", "Of these, the runs added for a study of the band edges with spin–orbit coupling (methods run: r²SCAN+SOC) used 5.6 vCPU-minutes.", "A calculation may also rest on runs that weren't added for it."]}}